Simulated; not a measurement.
{"formula": "Sr3ZnTa2O9", "space_group": "P-3m1", "property": "elastic stiffness", "method": {"name": "r²SCAN, from the stresses under strains of about 1% with the atoms relaxed, at 0 K", "program": "dft", "known_error": "In our tests of r²SCAN on semiconductors and insulators without moments, the bulk modulus was typically 6% from the measured one (167 crystals), and the shear modulus 4%, mostly too high (57)."}, "notes": ["The constants are the independent ones, in Voigt's notation, with x along a and y in the plane of a and b.", "The first three moduli are a polycrystal's, as Hill's means of Reuss's and Voigt's bounds, and they give the sound speeds and the Debye temperature. The hydrostatic bulk modulus is a single crystal's, in the limit of zero pressure. The minimum conductivity is Cahill's estimate of what vibrations alone would carry in the same solid fully disordered, at high temperature, and isn't the crystal's.", "An elastically stable crystal can still have unstable vibrations.", "The values leave out spin–orbit coupling.", "The remaining notes are on the crystal's structure and ground state.", "In a wide-gap oxide of Ti, V, Nb, Ta, Mo or W, the gap in r²SCAN is typically 0 to 15% below the measured edge of absorption, by our tests.", "With spin–orbit coupling a gap in r²SCAN is usually too narrow, so it needn't be nearer the real one than the gap without."], "structure": {"cell": {"a": 5.667, "c": 6.979}, "sites": [["Sr", "1a", 0, 0, 0], ["Sr", "2d", "1/3", "2/3", 0.3399], ["Zn", "1b", 0, 0, 0.5], ["Ta", "2d", "1/3", "2/3", 0.8228], ["O", "3e", 0.5, 0, 0], ["O", "6i", 0.1699, 0.8301, 0.6738]], "relaxed_in": "r²SCAN", "starting_structure": "a calculated one from the Materials Project"}, "values": {"bulk_modulus_GPa": 162, "shear_modulus_GPa": 71.4, "young_modulus_GPa": 187, "poisson_ratio": 0.31, "elastically_stable": true, "elastic_constants_GPa": {"C11": 269, "C12": 112, "C13": 103, "C33": 284, "C44": 61.1, "C14": 15.0}, "density_g_per_cm3": 7.13, "hydrostatic_bulk_modulus_GPa": 162, "bulk_modulus_bounds_GPa": [162, 162], "shear_modulus_bounds_GPa": [69.1, 73.6], "universal_anisotropy_index": 0.33, "bulk_over_shear_modulus": 2.27, "young_moduli_along_x_y_z_GPa": [201, 201, 228], "linear_compressibilities_along_x_y_z_per_TPa": [2.08, 2.08, 2.01], "longitudinal_sound_speed_km_per_s": 6.0, "transverse_sound_speed_km_per_s": 3.16, "mean_sound_speed_km_per_s": 3.54, "debye_temperature_K": 448, "minimum_lattice_thermal_conductivity_W_per_m_K": 1.2}, "ground_state": {"method": "r²SCAN", "program": "dft", "energy_above_hull_meV_per_atom": 0, "magnetic_order": "none"}, "run_times": {"this_property": ["r²SCAN relaxation in a fixed cell for the elastic constants, 5 runs (15 atoms, 5×5×5 k-mesh): from 6 s (1 step) to 19 s (6 steps) on 16 vCPUs (AMD EPYC), summing to 59 s."]}}